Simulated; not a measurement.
{"formula": "KPdP", "space_group": "P2_1/c", "property": "band gap", "method": {"name": "HSE06, without phonons or spin–orbit coupling", "program": "dft", "known_error": "In our tests HSE06 closed several narrow gaps, of up to 0.3 eV, and an optical one of 0.75 eV. A zero can also be false where the real crystal has a lower symmetry."}, "values": {"band_gap_eV": 0.0}, "structure": {"cell": {"a": 6.629, "b": 6.318, "c": 7.531, "beta": 115.8}, "sites": [["K", "4e", 0.1619, 0.1339, 0.3637], ["Pd", "4e", 0.4258, 0.6164, 0.3289], ["P", "4e", 0.3052, 0.6475, 0.5727]], "relaxed_in": "r²SCAN+rVV10", "starting_structure": "a calculated one from the Alexandria database"}, "ground_state": {"method": "r²SCAN+rVV10", "program": "dft", "energy_above_hull_meV_per_atom": 8, "band_gap_eV": 0.0, "magnetic_order": "none"}, "notes_on_the_results": {"notes": ["The valence and conduction bands overlap, by at least 0.52 eV."]}, "run_times": {"this_property": ["HSE06 single point with band energies (12 atoms, 64 k-points, bands at 4 k-points): 41 s on 16 vCPUs (Intel Xeon)."]}}